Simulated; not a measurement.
{"formula": "BaScSe2F", "space_group": "P4/mmm", "property": "lattice thermal conductivity", "of": {"temperature_K": 600}, "method": {"name": "the phonons' Boltzmann equation with three-phonon, four-phonon and isotope scattering, and wave-like tunnelling between branches, on forces from r²SCAN", "program": "The DFT code, phono3py 4.13 and FourPhonon 1.3, with our own scripts for the force constants", "known_error": "In our test of r²SCAN near 300 K on 7 crystals with such strongly damped phonons, it was typically a factor of 1.4 from the measured value, and mostly too low."}, "notes": ["The crystal is taken as perfectly ordered, and any mixing of its elements on one kind of site, as in a solid solution, would usually lower the conductivity, and greatly if their masses differ widely.", "The conductivity is a mean over directions, for the perfect lattice as it is at 0 K, whether or not that survives to this temperature.", "The force constants were fitted to the forces in 102 randomly displaced supercells, with Born charges found by perturbation theory with r²SCAN.", "The strongest bonds set the cubic forces' share, which says little of a loosely held atom.", "The carriers' medians are weighted by the heat that each mode carries, and that of the free path needn't be the product of the other two. These medians follow whichever modes still carry the heat, so more scattering can raise them.", "Branches are counted from the lowest at each wavevector.", "The phonons' mesh has 2,535 wavevectors, and a listed mode's share of the heat is that of all its equivalent wavevectors together. The modes nearest Γ also stand for the longer waves that the mesh misses, so their shares, and those of the lowest frequencies, depend on the mesh. The four-phonon rates are sampled at random, so the lifetime and share of a mode that is scattered mostly that way can be far off.", "Tunnelling between branches is in the conductivity, and is left out of the shares of the heat and of the medians.", "Wavevectors q are in the reciprocal axes of the conventional cell.", "The remaining notes are on the crystal's structure and ground state.", "The gap in r²SCAN is typically 20 to 30% too narrow, by our tests."], "caution": "Some of these results are doubtful; see the notes after them.", "structure": {"cell": {"a": 5.359, "c": 4.164}, "sites": [["Ba", "1a", 0, 0, 0], ["Sc", "1d", 0.5, 0.5, 0.5], ["Se", "2e", 0, 0.5, 0.5], ["F", "1c", 0.5, 0.5, 0]], "relaxed_in": "r²SCAN", "starting_structure": "a calculated one from the Alexandria database"}, "values": {"conductivity_W_per_m_K": 2.3, "conductivity_by_axis_W_per_m_K": {"a": 1.8, "b": 1.8, "c": 3.3}, "isotopically_pure_conductivity_W_per_m_K": 2.3, "conductivity_in_100_nm_grains_W_per_m_K": 2.1, "conductivity_by_axis_within_one_100_nm_grain_W_per_m_K": {"a": 1.6, "b": 1.6, "c": 3.1}, "frequency_below_which_heat_is_carried_in_100_nm_grains_cm-1": {"50%": 137, "90%": 248}, "percent_of_heat_by_the_lowest_three_branches_in_100_nm_grains": 27, "lattice_thermal_diffusivity_mm2_per_s": 1.4, "isochoric_heat_capacity_MJ_per_m3_K": 1.7, "heat_carriers": {"median_free_path_nm": 3.8, "median_speed_km_per_s": 2.7, "median_lifetime_ps": 1.0, "percent_of_heat_capacity_that_carries_half_the_heat": 6.5}, "frequency_below_which_heat_is_carried_cm-1": {"50%": 132, "90%": 246}, "percent_of_heat_by_frequency_cm-1": {"0 to 50": 22, "50 to 100": 19, "100 to 150": 16, "150 to 200": 18, "200 to 250": 16, "250 to 300": 7, "over 300": 2}, "percent_of_heat_by_branch": {"1": 8, "2": 14, "3": 12, "4": 4, "5": 3, "6": 2, "7 to 15": 58}, "modes_that_carry_the_most_heat": [{"branch": 2, "at": "q = (1/13, 0, 0)", "equivalent_wavevectors": 4, "frequency_cm-1": 13, "speed_km_per_s": 2.6, "lifetime_ps": 170, "percent_of_heat": 5.4}, {"branch": 3, "at": "q = (1/13, 0, 0)", "equivalent_wavevectors": 4, "frequency_cm-1": 24, "speed_km_per_s": 4.6, "lifetime_ps": 9.9, "percent_of_heat": 1.0}, {"branch": 3, "at": "q = (1/13, 1/13, 0)", "equivalent_wavevectors": 4, "frequency_cm-1": 32, "speed_km_per_s": 4.4, "lifetime_ps": 12, "percent_of_heat": 1.0}, {"branch": 3, "at": "q = (1/13, 0, 1/15)", "equivalent_wavevectors": 8, "frequency_cm-1": 34, "speed_km_per_s": 4.2, "lifetime_ps": 5.6, "percent_of_heat": 0.9}, {"branch": 1, "at": "q = (1/13, 0, 1/15)", "equivalent_wavevectors": 8, "frequency_cm-1": 19, "speed_km_per_s": 2.5, "lifetime_ps": 14, "percent_of_heat": 0.8}, {"branch": 1, "at": "q = (2/13, 0, 0)", "equivalent_wavevectors": 4, "frequency_cm-1": 25, "speed_km_per_s": 2.3, "lifetime_ps": 41, "percent_of_heat": 0.7}, {"branch": 2, "at": "q = (1/13, 0, 1/15)", "equivalent_wavevectors": 8, "frequency_cm-1": 22, "speed_km_per_s": 2.8, "lifetime_ps": 9.6, "percent_of_heat": 0.7}, {"branch": 10, "at": "q = (6/13, 4/13, 2/15)", "equivalent_wavevectors": 16, "frequency_cm-1": 168, "speed_km_per_s": 6.9, "lifetime_ps": 1.0, "percent_of_heat": 0.6}], "heat_capacity_weighted_anharmonic_linewidth_percent_of_frequency": 5.2, "cubic_forces_at_classical_thermal_displacements_percent_of_harmonic": 26, "four_phonon_percent_of_heat_carrying_phonons_scattering": 21, "tunnelling_percent_of_conductivity": 11}, "ground_state": {"method": "r²SCAN", "program": "dft", "energy_above_hull_meV_per_atom": 4, "magnetic_order": "none"}, "notes_on_the_results": {"notes": ["The conductivity would be 27% higher without four-phonon scattering, and 2% lower in the relaxation-time approximation.", "Our own correction for the longest sound waves, which phono3py's mesh samples poorly, gives 4% of the conductivity.", "The grains' walls are taken to scatter every phonon. The conductivity in grains includes 0.25 W/(m K) of tunnelling, which was calculated again with the walls' scattering added to the modes' widths. The values by axis within one grain include tunnelling.", "Tunnelling isn't calculated again for the mean values without four-phonon scattering and with one isotope of each element, but is held at 0.25 W/(m K).", "By the fitted force constants, the lowest optical mode at Γ is 63 cm⁻¹, moving the atoms mostly perpendicular to c, with 41% of its kinetic energy on Ba, 24% on Se, 21% on F and 13% on Sc; and the lowest mode of the waves that double the cell, at A, is 35 cm⁻¹, with 63% of its kinetic energy on Ba and 30% on Se. Under 40 cm⁻¹ the fit can be off by tens of cm⁻¹, and can hide a weak instability. A mode can be low because its atoms are heavy, so these shares needn't show which atom is held most loosely.", "At 600 K its phonons are strongly damped. Heat then also shifts their frequencies, which is left out, and can change the value by a third or more.", "A separate calculation of its harmonic spectrum, by frozen waves, found no imaginary mode at its own wavevectors."]}, "run_times": {"this_property": ["Drawing of randomly displaced supercells: 1 s on 4 vCPUs (AMD EPYC).", "r²SCAN single point, 100 runs: from 10 s (20 atoms, 2×2×2 k-mesh) to 31 s (30 atoms, 12 k-points) on 4 vCPUs (AMD EPYC), summing to 30 min.", "r²SCAN single point, 6 runs (30 atoms): from 10 s (18 k-points) to 15 s (30 k-points) on 16 vCPUs (AMD EPYC), summing to 74 s.", "r²SCAN DFPT permittivity and Born charges with their ground state (5 atoms, 175 k-points, 640-point k-mesh for the density and further k-points of its own for the field's response): 79 s on 4 vCPUs (AMD EPYC).", "phono3py and FourPhonon, phonon Boltzmann transport with three-phonon scattering and randomly sampled four-phonon processes, after a fit of force constants to given forces (5 atoms, 2,535 three-phonon q-points): 3.5 min on 16 vCPUs (AMD EPYC).", "Together these used 3.3 vCPU-hours."]}}